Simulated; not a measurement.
{"subject": "β-Ga₂O₃ with Sn on 4.17% of the Ga sites (1.6×10²¹ cm⁻³)", "series": ["Dopants on 4.17% of the Ga sites of β-Ga₂O₃ (1.6×10²¹ cm⁻³)", "Sn on Ga in β-Ga₂O₃"], "host": {"name": "β-Ga₂O₃", "space_group": "C2/m", "conventional_vectors_ang": {"a": [12.256, 0.0, 0.005], "b": [0.0, 3.04, 0.0], "c": [-1.389, 0.0, 5.641]}, "about": "Its lattice was relaxed beforehand in our DFT code, with r²SCAN.", "conduction_edge_at": "Γ", "valence_edge_at": "a point 0.70 Å⁻¹ from Γ"}, "cell": {"about": "One neutral dopant in a periodic cell with the undoped lattice, so the dopants form an ordered array, all of them substitutional, with no pairs, clusters or compensating defects. It doesn't show whether so much can be dissolved, or how much of it would be active in a real sample. In particular, one neutral dopant can't form a negative DX centre by taking another's electron.", "formula": "Ga23O36Sn", "nearest_dopants_apart_ang": 8.7, "vectors_ang": [[4.74, 4.56, 5.643], [-4.74, 4.56, -5.643], [-7.517, 4.56, 5.638]]}, "structure": {"method": "r²SCAN in VASP 6.6.1 (our patched build), on a k-mesh of 3×3×3, through Γ, with our own optimiser. PBEsol first relaxed 12 starts with no symmetry in a cell of 60 atoms: the dopant on each of the 2 distinct sites, and on the best one or two, with its neighbours moved out or in, with a bond broken in either of two ways, and shaken. r²SCAN then relaxed the lowest few there, each with the symmetry that it nearly had, and the best once more with no symmetry and a bond stretched. A form with less symmetry is taken only if it's lower by about 0.03 eV. In r²SCAN, a dopant whose valence differs from the replaced atom's began with a moment, and unless one is given lost it, or was lower without it. A hybrid's own relaxation, which wasn't run, might trap a carrier that this leaves free.", "site": "Ga 4i, beside 6 O", "point_group": "m", "keeps_the_site's_symmetry": true, "dopant's_move_ang": 0.02, "bonds_ang": ["O 2.021", "O 2.029", "O 2.029", "O 2.081", "O 2.111", "O 2.111"], "the_replaced_atom's_bonds_ang": ["O 1.938", "O 1.945", "O 1.945", "O 2.012", "O 2.073", "O 2.073"], "atoms_near_the_dopant_ang": ["Sn 0.000 0.000 0.000", "O 1.990 0.000 0.351", "O -0.399 1.594 1.191", "O -0.399 -1.594 1.191", "O -1.954 0.000 -0.714", "O 0.168 1.550 -1.424", "O 0.168 -1.550 -1.424", "Ga -0.006 -3.087 -0.017", "Ga -0.006 3.088 -0.017", "Ga -1.750 1.537 -2.135", "Ga -1.750 -1.537 -2.135", "Ga 0.101 1.533 2.971", "Ga 0.101 -1.533 2.971", "O 1.104 0.000 3.159", "Ga -3.301 0.000 0.610", "Ga 2.964 -1.553 0.613", "Ga 2.964 1.553 0.613", "O 2.475 0.000 -2.424", "Ga 1.508 1.530 -2.758", "Ga 1.508 -1.530 -2.758", "O -1.359 0.000 -3.254", "O 1.899 -3.035 0.334", "O 1.899 3.035 0.334", "O -2.739 0.000 2.356", "O -1.901 3.039 -0.717", "O -1.901 -3.039 -0.717"], "other_forms": [{"energy_over_it_eV": 0.75, "site": "Ga 4i, beside 4 O", "point_group": "m", "keeps_the_site's_symmetry": true, "dopant's_move_ang": 0.07, "bonds_ang": ["O 1.956", "O 1.972", "O 1.972", "O 1.985"]}]}, "lattice_strain": {"method": "r²SCAN in VASP 6.6.1 (our patched build): the doped cell's stress, less the undoped cell's and corrected for the plane waves' cutoff and the forces left on its atoms, over the host's stiffness. This is the strain that would free the cell, to first order, averaged over the dopant's orientations. It includes the free carriers' own effect. The bands below are at the undoped lattice, and the gap's further change is the undoped host's under this strain, in r²SCAN.", "known_error": "Against measured lattices, for 17 dopants in Si, Ge, diamond, GaAs, GaSb and two oxides, the median error in the strain over the dopants' density was 0.25 Å³, or 9%, with every sign right, which passed our check. In those oxides, Nb's in SrTiO₃ was 1% too large, and Sn's in In₂O₃ 37% too small. It has no layered host.", "mean_linear_strain_percent": 0.679, "by_axis_percent": {"along a": 0.781, "along b": 0.672, "normal to a and b": 0.585}, "linear_strain_over_the_dopants'_density_ang3": 4.28, "gap's_further_change_eV": -0.162}, "bands": {"method": "Each method is a self-consistent run in VASP 6.6.1 (our patched build) on the structure above, with a Gaussian smearing of 0.08 eV and no spin–orbit coupling. Our own script unfolds its orbitals by projecting them on the host's Bloch states. A doped cell's band edge is where most of the weight of the host's edge state has gone, so the dopant's own states may lie in the gap beyond it. Where the dopant splits degenerate states, an edge or valley is the mean of those that fold onto one k-point of the cell. Changes are from the same cell with no dopant, and an edge's own shift is against the mean potential at the cores of the host's atoms beyond the dopant's neighbours. A share on an atom is that of the weight within all the atoms' spheres. Carriers count as free where over half of their orbital (or 35%, if that gives a whole number of them) lies on the host's few states nearest the edge, or nearly all on its nearest dozen, and the edge itself holds some. Two filled orbitals that share one such state evenly count as one. The plane waves reach 430 eV, with the PAW files Ga_d_GW, O_GW and Sn_d. The undoped host's Fermi surface for that many carriers comes from fine k-meshes of its primitive cell, in the same method, at 0 K, and gives the rigid bands' values. The unfolded band's shift and slope at one pair of k-points then give the values with the dopant, and those with the same carriers in a uniform background in its place. Those points lie away from the array's Bragg planes, on HSE06's surface for the nearest of 0.5, 1, 2 or 3 carriers in the cell. An ordered array also slows an orbital just by mixing in the host's states that it folds nearby, as a random alloy wouldn't. So the slope is divided by that which the same mixture of up to 14 of the nearest would have in the rigid bands. The Fermi level and the edges keep the array's repulsion between those states, except among nearly level ones, whose mean is taken. The optical mass is ne²/ε₀ωp², with ωp unscreened, so a measured plasma edge lies lower by about √ε∞. It has no enhancement by phonons. None of these functionals has the carriers' dynamical screening, which narrows a real doped crystal's gap, and only the hybrid has part of their exchange. The absorption edge is the lowest vertical transition that the carriers don't block, whether or not it's allowed, with no excitons or band tails. The band that holds no carriers is taken to shift as its edge does. The array folds host states near the conduction edge onto each other, and the dopant's self-consistent potential mixes them. The scattering potential is the root-mean-square matrix element between those that first become nearly level, about 1.21 eV from the edge and 0.67 Å⁻¹ apart, times the cell's volume. Where a second band is nearly level at the same wavevector, the mean includes the element with it too, which may be zero by symmetry. In the Born approximation the rate of scattering between them goes as its square. It isn't a mobility, and says nothing of scattering between other states. It's left out where the dopant mixes them strongly with further levels.", "known_error": "The masses missed our check against measured plasma energies: for 10 pairs of host and dopant, HSE06's median error was 32%, and the meta-GGAs' 19 to 34%. In HSE06, Mo in In₂O₃ got no mass, and counts as a miss. P in Ge was within 1%, Sn in In₂O₃ about 10% too light, C in GaAs 45% too heavy, and Nb in SrTiO₃ 65% too light. Two labs' masses for Al in ZnO themselves differ by a factor of 1.8. The rise of the absorption edge, or of the Fermi level over the valence edge, missed our check: for 10 donors in oxides and GaN, HSE06's was always above the measured one, by a median of 0.24 eV, or 82%, and the meta-GGAs' by 0.23 to 0.29 eV. It had the right order in 39 of the 41 pairs of one lab's samples that differ by over 0.05 eV. The gap's narrowing by carriers missed our check: for Si in β-Ga₂O₃ and Zn in GaAs, HSE06 gave only about 12% of that inferred from measurements, and the meta-GGAs about 5%. In our tests on F in ZnO and Al in Si, a cutoff of 620 eV with finer grids moved the meta-GGAs' change of gap, Fermi level and mass by at most 1%. For Al in 54 atoms of Si, a finer k-mesh moved HSE06's by 3%, 1% and under 1%. The array's shape matters. For 147 dopants in two shapes of cell, scaled to one concentration, r²SCAN's change of gap differed by a median of 0.012 eV (28% of it), and for one in ten by over 0.04 eV, or more than its own size. Between two shapes of cell, for 120 donors and acceptors in r²SCAN, the dopant's effect on the Fermi level differed by a median of 0.006 eV (2% of its depth), and for one in ten by over 0.04 eV (9%). Its effect on the mass differed by under 4% of the mass for nine in ten.", "HSE06, a screened hybrid": {"k_mesh": "2×2×2, shifted off Γ", "spin": "It was run without spin.", "outcome": "Each dopant gives 1 free electron to the host's conduction band, or 1.6×10²¹ cm⁻³.", "undoped_gap_eV": 4.149, "gap_change_eV": -0.248, "conduction_edge": {"shift_eV": -0.312, "weight_kept_percent": 98, "on_the_dopant_percent": 5.7}, "valence_edge": {"shift_eV": -0.063, "weight_kept_percent": 96, "on_the_dopant_percent": 0.1}, "free_electrons": {"with_the_dopant": {"fermi_level_above_the_conduction_edge_eV": 1.41, "fermi_level_above_the_valence_edge_eV": 5.311, "absorption_edge's_rise_eV": 1.176, "optical_mass_in_electron_masses": 0.453, "unscreened_plasma_energy_eV": 2.2}, "undoped_in_a_uniform_background": {"gap_change_eV": -0.168, "fermi_level_above_the_conduction_edge_eV": 1.434, "absorption_edge's_rise_eV": 1.28, "optical_mass_in_electron_masses": 0.449, "unscreened_plasma_energy_eV": 2.21}, "undoped_with_rigid_bands": {"fermi_level_above_the_conduction_edge_eV": 1.371, "absorption_edge's_rise_eV": 1.385, "optical_mass_in_electron_masses": 0.465, "optical_mass_by_axis": {"along a": 0.481, "along b": 0.46, "normal to a and b": 0.456}, "unscreened_plasma_energy_eV": 2.17, "states_at_the_fermi_level_per_eV_cm3": 2.2e+21}}, "band_at_the_fermi_surface": {"slope_over_the_undoped_band's": 1.03, "with_only_the_seven_nearest_put_down_to_the_array": 1.02, "with_the_array's_own_slowing": 0.99, "weight_kept_percent": 94, "on_the_dopant_percent": 7.7, "mostly_in_its_shell": "s", "on_the_replaced_atom_when_undoped_percent": 2.1}, "scattering_potential_for_electrons_eV_ang3": 94.0, "notes": ["The dopant's effect on the Fermi level's depth is uncertain, as another method's note shows."]}, "r²SCAN, a meta-GGA": {"k_mesh": "4×4×4, shifted off Γ", "spin": "It was run without spin.", "outcome": "Each dopant gives 1 free electron to the host's conduction band, or 1.6×10²¹ cm⁻³.", "undoped_gap_eV": 2.964, "gap_change_eV": -0.086, "conduction_edge": {"shift_eV": -0.149, "weight_kept_percent": 99, "on_the_dopant_percent": 4.9}, "valence_edge": {"shift_eV": -0.063, "weight_kept_percent": 96, "on_the_dopant_percent": 0.0}, "free_electrons": {"with_the_dopant": {"fermi_level_above_the_conduction_edge_eV": 1.346, "fermi_level_above_the_valence_edge_eV": 4.223, "absorption_edge's_rise_eV": 1.265, "optical_mass_in_electron_masses": 0.487, "unscreened_plasma_energy_eV": 2.12}, "undoped_in_a_uniform_background": {"gap_change_eV": -0.02, "fermi_level_above_the_conduction_edge_eV": 1.364, "absorption_edge's_rise_eV": 1.349, "optical_mass_in_electron_masses": 0.483, "unscreened_plasma_energy_eV": 2.13}, "undoped_with_rigid_bands": {"fermi_level_above_the_conduction_edge_eV": 1.358, "absorption_edge's_rise_eV": 1.363, "optical_mass_in_electron_masses": 0.484, "optical_mass_by_axis": {"along a": 0.501, "along b": 0.479, "normal to a and b": 0.474}, "unscreened_plasma_energy_eV": 2.13, "states_at_the_fermi_level_per_eV_cm3": 2.3e+21}, "rigid_bands'_change_with_spin_orbit_coupling": {"fermi_level's_depth_eV": 0.0, "optical_mass_percent": 0}}, "band_at_the_fermi_surface": {"slope_over_the_undoped_band's": 1.0, "with_only_the_seven_nearest_put_down_to_the_array": 0.99, "with_the_array's_own_slowing": 0.97, "weight_kept_percent": 95, "on_the_dopant_percent": 6.4, "mostly_in_its_shell": "s", "on_the_replaced_atom_when_undoped_percent": 2.0}, "scattering_potential_for_electrons_eV_ang3": 73.0, "notes": ["The dopant's effect on the Fermi level's depth is uncertain, as another method's note shows."]}, "TASK, a meta-GGA made for band gaps": {"k_mesh": "4×4×4, shifted off Γ", "spin": "It was run without spin.", "outcome": "Each dopant gives 1 free electron to the host's conduction band, or 1.6×10²¹ cm⁻³.", "undoped_gap_eV": 4.058, "gap_change_eV": -0.142, "conduction_edge": {"shift_eV": -0.208, "weight_kept_percent": 98, "on_the_dopant_percent": 5.6}, "valence_edge": {"shift_eV": -0.065, "weight_kept_percent": 96, "on_the_dopant_percent": 0.1}, "free_electrons": {"with_the_dopant": {"fermi_level_above_the_conduction_edge_eV": 1.253, "fermi_level_above_the_valence_edge_eV": 5.168, "absorption_edge's_rise_eV": 1.117, "optical_mass_in_electron_masses": 0.498, "unscreened_plasma_energy_eV": 2.09}, "undoped_in_a_uniform_background": {"gap_change_eV": -0.056, "fermi_level_above_the_conduction_edge_eV": 1.288, "absorption_edge's_rise_eV": 1.239, "optical_mass_in_electron_masses": 0.489, "unscreened_plasma_energy_eV": 2.11}, "undoped_with_rigid_bands": {"fermi_level_above_the_conduction_edge_eV": 1.279, "absorption_edge's_rise_eV": 1.285, "optical_mass_in_electron_masses": 0.492, "optical_mass_by_axis": {"along a": 0.517, "along b": 0.482, "normal to a and b": 0.479}, "unscreened_plasma_energy_eV": 2.11, "states_at_the_fermi_level_per_eV_cm3": 2.4e+21}}, "band_at_the_fermi_surface": {"slope_over_the_undoped_band's": 0.99, "with_only_the_seven_nearest_put_down_to_the_array": 0.98, "with_the_array's_own_slowing": 0.93, "weight_kept_percent": 91, "on_the_dopant_percent": 8.7, "mostly_in_its_shell": "s", "on_the_replaced_atom_when_undoped_percent": 2.1}, "scattering_potential_for_electrons_eV_ang3": 94.0, "notes": ["The dopant's effect on the Fermi level's depth is uncertain. Against the uniform background it's -0.04 eV by the sampled k-points, but -0.07 eV by the two cells' own k-meshes, of a depth of 1.25 eV."]}, "LAK, a meta-GGA made for gaps and bonding": {"k_mesh": "4×4×4, shifted off Γ", "spin": "It was run without spin.", "outcome": "Each dopant gives 1 free electron to the host's conduction band, or 1.6×10²¹ cm⁻³.", "undoped_gap_eV": 3.243, "gap_change_eV": -0.071, "conduction_edge": {"shift_eV": -0.135, "weight_kept_percent": 99, "on_the_dopant_percent": 5.1}, "valence_edge": {"shift_eV": -0.064, "weight_kept_percent": 96, "on_the_dopant_percent": 0.0}, "free_electrons": {"with_the_dopant": {"fermi_level_above_the_conduction_edge_eV": 1.328, "fermi_level_above_the_valence_edge_eV": 4.5, "absorption_edge's_rise_eV": 1.261, "optical_mass_in_electron_masses": 0.485, "unscreened_plasma_energy_eV": 2.12}, "undoped_in_a_uniform_background": {"gap_change_eV": -0.009, "fermi_level_above_the_conduction_edge_eV": 1.343, "absorption_edge's_rise_eV": 1.338, "optical_mass_in_electron_masses": 0.482, "unscreened_plasma_energy_eV": 2.13}, "undoped_with_rigid_bands": {"fermi_level_above_the_conduction_edge_eV": 1.339, "absorption_edge's_rise_eV": 1.343, "optical_mass_in_electron_masses": 0.483, "optical_mass_by_axis": {"along a": 0.498, "along b": 0.477, "normal to a and b": 0.475}, "unscreened_plasma_energy_eV": 2.13, "states_at_the_fermi_level_per_eV_cm3": 2.3e+21}}, "band_at_the_fermi_surface": {"slope_over_the_undoped_band's": 1.0, "with_only_the_seven_nearest_put_down_to_the_array": 0.99, "with_the_array's_own_slowing": 0.97, "weight_kept_percent": 96, "on_the_dopant_percent": 6.3, "mostly_in_its_shell": "s", "on_the_replaced_atom_when_undoped_percent": 2.1}, "scattering_potential_for_electrons_eV_ang3": 69.0, "notes": ["The dopant's effect on the Fermi level's depth is uncertain, as another method's note shows."]}, "agreement": "The methods agree on the number of free carriers. At the undoped lattice the gap narrows in HSE06, r²SCAN, TASK and LAK. Against the rigid bands', the optical mass changes by no more than 8% in HSE06, r²SCAN, TASK and LAK."}, "run_times": ["PBEsol relaxation of a doped cell in VASP, 12 runs (60 atoms): 178 to 523 s each on 8 vCPUs (AMD EPYC, Intel Xeon).", "r²SCAN relaxation of a doped cell in VASP, 3 runs (60 atoms): 1,528 to 1,923 s each on 32 vCPUs (AMD EPYC, Intel Xeon).", "r²SCAN bands of the doped cell in VASP (60 atoms): 836 s on 32 vCPUs (AMD EPYC).", "r²SCAN stress of the doped cell in VASP (60 atoms): 705 s on 32 vCPUs (AMD EPYC).", "r²SCAN stress of the undoped cell in VASP (60 atoms): 1,383 s on 32 vCPUs (AMD EPYC).", "r²SCAN bands of the undoped cell in VASP (60 atoms): 1,016 s on 32 vCPUs (AMD EPYC).", "r²SCAN bands of the undoped cell with carriers in a uniform background in VASP (60 atoms): 977 s on 32 vCPUs (AMD EPYC).", "TASK bands of the doped cell in VASP (60 atoms): 1,515 s on 32 vCPUs (AMD EPYC).", "TASK bands of the undoped cell in VASP (60 atoms): 1,125 s on 32 vCPUs (AMD EPYC).", "TASK bands of the undoped cell with carriers in a uniform background in VASP (60 atoms): 1,219 s on 32 vCPUs (AMD EPYC).", "LAK bands of the doped cell in VASP (60 atoms): 1,011 s on 32 vCPUs (AMD EPYC).", "LAK bands of the undoped cell in VASP (60 atoms): 1,066 s on 32 vCPUs (AMD EPYC).", "LAK bands of the undoped cell with carriers in a uniform background in VASP (60 atoms): 784 s on 32 vCPUs (AMD EPYC).", "HSE06 bands of the doped cell in VASP (60 atoms): 4,848 s on 32 vCPUs (AMD EPYC).", "HSE06 bands of the undoped cell in VASP (60 atoms): 4,177 s on 32 vCPUs (AMD EPYC).", "HSE06 bands of the undoped cell with carriers in a uniform background in VASP (60 atoms): 4,027 s on 32 vCPUs (AMD EPYC)."]}